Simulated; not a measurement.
{"formula": "CaAl3AmO7", "space_group": "P2_1", "property": "band gap", "method": {"name": "HSE06, without phonons or spin–orbit coupling", "program": "our DFT code", "known_error": "We have no test on such magnets, and in our tests on four magnetic dioxides of actinides HSE06 missed the measured gap by 0.3 eV on average."}, "notes": ["The least direct gap is taken within one spin.", "With americium this gap may depend on the code: in our one test, of its diiodide, VASP's was 0.4 eV narrower than our DFT code's.", "Spin–orbit coupling, which is left out, splits a partly filled f shell, and may change this gap markedly.", "Coordinates of k are in the reciprocal axes of the conventional cell.", "The remaining notes are on the crystal's structure and ground state.", "Nearly all the compounds of Am from which the hull is built are copies of like elements' compounds, so a missing competing phase is likelier than usual.", "A partly filled 5f shell has several states in r²SCAN, and a calculation can end in one that is up to 0.1 eV per atom above the lowest, with another gap and another ranking of the magnetic orders. In our tests against measurement, r²SCAN bound trivalent americium too weakly, by about 0.8 eV for each Am atom, and tetravalent by 0.4. So it can make americium divalent where it really isn't.", "The ground state's moments on americium are the spins alone, without the orbital moments that spin–orbit coupling brings. In trivalent americium, the usual kind, the orbital moment cancels the spin, so americium may really have no moment.", "r²SCAN puts the filled 5f levels of americium too high and the empty ones too low, so the real gap may be much wider than r²SCAN's, as it was by 1.5 to 2 eV in our tests of three dioxides.", "r²SCAN can choose the wrong magnetic order, or give one to a crystal that really has none."], "caution": "The crystal's structure or ground state is in some doubt; see the notes after the results.", "structure": {"cell": {"a": 5.119, "b": 7.744, "c": 7.752, "beta": 89.94}, "sites": [["Ca", "2a", 0.0231, 0, 0.4214], ["Al", "2a", 0.4566, 0.486, 0.8895], ["Al", "2a", 0.4641, 0.1985, 0.6029], ["Al", "2a", 0.4981, 0.3415, 0.2418], ["Am", "2a", 0.0047, 0.6807, 0.0933], ["O", "2a", 0.1978, 0.6972, 0.3814], ["O", "2a", 0.2048, 0.9794, 0.1009], ["O", "2a", 0.2886, 0.4204, 0.0797], ["O", "2a", 0.3064, 0.6874, 0.8615], ["O", "2a", 0.307, 0.0086, 0.676], ["O", "2a", 0.3161, 0.3554, 0.7331], ["O", "2a", 0.3215, 0.2349, 0.4016]], "relaxed_in": "r²SCAN", "starting_structure": "a guess, made by putting other elements into another crystal's structure, with its cell estimated from like compounds, by learned potentials and a fit to DFT's volumes"}, "values": {"band_gap_eV": 3.42, "gap_type": "indirect, but nearly direct", "valence_top_at": "zone-boundary point k = (0.5, 0, 0)", "conduction_bottom_at": "zone-boundary point k = (0, 0, 0.5)", "least_direct_gap_eV": 3.44, "least_direct_gap_at": "zone-boundary point k = (0.5, 0, 0)", "band_gap_with_spin_orbit_eV": null}, "ground_state": {"method": "r²SCAN", "program": "our DFT code", "energy_above_hull_meV_per_atom": 20, "band_gap_eV": 0.74, "band_gap_with_spin_orbit_eV": 0.51, "magnetic_order": "ferromagnetic", "kind_of_order_is_decided_in_this_method": false}, "notes_on_the_results": {"notes": ["Both edges belong to the majority spin.", "HSE06 with spin–orbit coupling isn't set up here for magnets. The change that the coupling makes in r²SCAN would leave a gap of 3.18 eV, but what it does to this partly filled shell there needn't hold in HSE06.", "The remaining notes are on the crystal's structure and ground state.", "The magnetic order is undecided, since the lowest states are too close to rank with confidence."]}, "run_times": {"this_property": ["Our DFT code, HSE06 single point with band energies, 2 runs (24 atoms, 24 k-points, bands at 5 k-points, spin-polarised): 6.9 to 7.1 min each on 16 vCPUs (Intel Xeon).", "Our DFT code, PBEsol+U single point, 2 runs (24 atoms, 12 k-points, spin-polarised): 37 to 75 s each on 4 vCPUs (Intel Xeon).", "Our DFT code, PBEsol+U search for the lowest filling of the orbitals (24 atoms, 12 k-points, spin-polarised, light settings): 2.5 min on 4 vCPUs (Intel Xeon).", "Together these used 4.0 vCPU-hours."]}}